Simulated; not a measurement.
{"material": "amorphous Al₃₅Si₂₇Hf₂₃Zr₁₅ oxide", "family": "amorphous high-κ oxides", "design": {"base": "Al", "second": "Si", "second_percent": 27, "third": "Hf", "third_percent": 23, "fourth": "Zr", "fourth_percent": 15, "nitrogen": 0}, "nominal_atomic_percent": {"Al": 12.39, "Hf": 8.14, "O": 64.6, "Si": 9.56, "Zr": 5.31}, "method": "One cell of this glass, which learned potentials quenched from the melt and DFT then relaxed. One cell's values scatter about the glass's. Springs kept the hot anions from pairing. So fast a quench leaves more disorder than a real glass has, and the composition may really crystallise or unmix. VASP then calculated the cells in r²SCAN+rVV10 at one k-point, without spin. A cell counts as relaxed if no force is over 0.15 eV/Å. A learned potential proposes how the ions follow a strain or a field, and directions in which it slides are pinned. That can leave one cell's modulus a fifth too high. The moduli are Voigt's averages, an upper bound. Neighbours are counted within 1.32 times the cation's usual distance to its three nearest anions, and their means are over the cations. The mean bond length averages each kind of bond's median. The formation energy is from the elements' crystals and molecules, whose runs had their own cutoff and k-meshes, with no correction. The electrons' responses are plain r²SCAN's. The spectrum is of independent electrons on a finer mesh, with the empty bands raised by HSE06's shift. Tauc's line is fitted where α is 30,000 to 200,000 per cm, and no gap is given where it ends well below the cells' lowest transitions. The index is at 633 nm, from ε∞ in a finite field, with that spectrum's dispersion.", "check_against_measurements": {"summary": "Against measurements on dense films and bulk glasses of oxides and oxynitrides, this method's mean error, and its root-mean-square error in a change, were: density 1% low and 5% (45 cases); Young's modulus 18% low and 21% (29 cases); index 1% high and 3% (34 cases); dielectric constant κ 3% low and 37% (76 cases); Tauc gap 13% low and 23% (31 cases, and 1 with no value). Over amorphous materials of all sorts, they were 1% high and 2% for 50 bond lengths, and 1% high and 13% for 53 coordination numbers. No formation energy or thermal conductivity was compared.", "properties": {"density": {"bar": "met", "least_change_taken_as_resolved": "12%"}, "Young's modulus": {"bar": "missed, with an error in a change of 21% (23% among films), against a bar of 11% and 64% for predicting no change", "least_change_taken_as_resolved": "26%"}, "refractive index": {"bar": "missed, with an error in a change of 4.1% among films, against a bar of 3.5% and 19% for predicting no change", "least_change_taken_as_resolved": "7%"}, "dielectric constant κ": {"bar": "missed, with an error in a change of 37% (45% among films), against a bar of 15% and 90% for predicting no change", "least_change_taken_as_resolved": "57%"}, "Tauc gap": {"bar": "missed, with an error in a change of 23%, against a bar of 9% and 39% for predicting no change", "least_change_taken_as_resolved": "26%"}, "mean bond length": {"bar": "missed, with an error in a change of 2.7% among films, against a bar of 2% and 22% for predicting no change", "least_change_taken_as_resolved": "4%"}, "mean coordination number": {"bar": "missed, with an error in a change of 13% (15% among films), against a bar of 10% and 69% for predicting no change", "least_change_taken_as_resolved": "17%"}}}, "atoms_in_the_cell": {"Al": 12, "Hf": 8, "O": 64, "Si": 9, "Zr": 6}, "density_g_per_cm3": 5.058, "youngs_modulus_gpa": 125.668, "mean_coordination": 5.057, "mean_bond_length_angstrom": 1.914, "formation_energy_ev_per_atom": -3.327, "static_dielectric_constant": 14.772, "refractive_index": 1.854, "tauc_gap_ev": 5.541, "bulk_modulus_gpa": 87.95, "shear_modulus_gpa": 49.795, "electronic_dielectric_constant": 3.36, "hse06_gap_between_levels_at_gamma_ev": 5.023, "failures": [], "structure_from_the_learned_potential": {"cubic_cell_side_angstrom": 10.581, "positions_angstrom": {"Al": [[7.914, 2.483, 0.609], [5.709, 6.726, 8.584], [4.308, 6.944, 0.567], [1.118, 3.058, 8.055], [5.819, 8.723, 2.946], [3.845, 0.567, 3.214], [4.153, 8.169, 5.813], [3.26, 0.571, 6.337], [1.026, 0.223, 3.796], [9.401, 10.081, 6.005], [9.864, 0.827, 8.993], [2.178, 1.09, 10.151]], "Hf": [[8.701, 4.812, 8.456], [8.768, 7.952, 9.329], [5.162, 9.711, 8.841], [2.76, 5.552, 4.308], [4.211, 3.442, 0.952], [1.415, 5.152, 10.225], [4.147, 3.584, 7.922], [7.39, 1.597, 6.98]], "O": [[6.068, 0.644, 8.022], [3.359, 5.345, 0.444], [5.638, 7.742, 6.894], [6.963, 5.597, 7.742], [4.313, 1.198, 4.977], [2.152, 7.019, 3.209], [10.463, 8.624, 5.915], [2.241, 2.665, 0.472], [3.392, 10.546, 9.476], [9.362, 6.903, 7.716], [5.853, 6.131, 10.311], [4.019, 9.67, 6.887], [3.318, 9.445, 3.376], [9.249, 0.609, 7.355], [5.768, 10.04, 0.13], [4.422, 6.513, 4.979], [9.175, 1.507, 10.474], [5.575, 10.501, 2.711], [10.022, 0.297, 4.607], [0.874, 9.353, 2.711], [5.098, 7.525, 1.981], [1.252, 10.309, 0.234], [0.081, 1.259, 2.32], [1.8, 10.366, 5.563], [2.374, 4.182, 8.577], [1.362, 9.224, 7.934], [4.032, 1.262, 1.482], [2.414, 7.757, 5.905], [8.282, 0.395, 2.088], [0.622, 2.899, 6.42], [2.276, 1.411, 3.438], [8.393, 6.166, 10.051], [9.567, 6.96, 3.608], [7.761, 9.513, 6.136], [7.704, 4.028, 10.387], [6.28, 1.951, 0.846], [4.725, 3.167, 9.708], [3.088, 1.978, 7.315], [0.002, 4.237, 8.928], [7.815, 6.06, 1.857], [7.533, 6.969, 5.471], [7.64, 1.604, 5.024], [3.897, 4.007, 5.365], [2.845, 4.132, 2.864], [7.963, 3.17, 2.376], [5.556, 8.803, 4.749], [6.858, 8.266, 8.963], [9.211, 8.211, 1.094], [7.523, 8.434, 3.076], [0.904, 5.32, 5.202], [6.832, 4.745, 4.306], [9.612, 9.756, 9.632], [4.586, 5.524, 7.647], [8.19, 2.956, 8.046], [10.337, 3.256, 3.984], [2.785, 8.165, 1.04], [0.908, 1.54, 8.924], [1.018, 7.027, 9.815], [9.271, 4.706, 6.126], [4.163, 7.809, 9.419], [5.908, 4.548, 1.639], [5.804, 3.036, 6.372], [0.455, 4.525, 1.245], [5.452, 2.832, 3.476]], "Si": [[5.537, 0.586, 1.209], [1.447, 8.947, 6.373], [6.623, 3.919, 2.973], [7.169, 5.455, 0.483], [6.749, 8.356, 5.771], [10.567, 3.95, 5.435], [2.284, 8.48, 2.562], [4.865, 2.748, 5.012], [8.549, 7.41, 2.409]], "Zr": [[8.864, 1.621, 3.511], [1.192, 3.041, 2.307], [2.128, 8.732, 9.734], [5.925, 5.472, 5.964], [9.6, 6.679, 5.568], [9.885, 10.214, 1.134]]}}, "structure_relaxed_by_dft": {"cubic_cell_side_angstrom": 10.549, "positions_angstrom": {"Al": [[7.88, 2.473, 0.592], [5.727, 6.712, 8.558], [4.29, 6.917, 0.566], [1.224, 2.99, 7.982], [5.808, 8.686, 2.939], [3.824, 0.561, 3.213], [4.137, 8.149, 5.794], [3.23, 0.587, 6.338], [1.014, 0.236, 3.779], [9.382, 10.063, 5.992], [9.847, 0.851, 8.966], [2.194, 1.081, 10.146]], "Hf": [[8.694, 4.764, 8.443], [8.811, 7.91, 9.309], [5.158, 9.653, 8.809], [2.755, 5.536, 4.318], [4.184, 3.439, 0.978], [1.392, 5.13, 10.16], [4.166, 3.592, 7.908], [7.357, 1.567, 6.945]], "O": [[6.012, 0.65, 7.988], [3.33, 5.335, 0.438], [5.627, 7.751, 6.89], [6.975, 5.592, 7.707], [4.288, 1.198, 4.974], [2.113, 6.989, 3.217], [10.423, 8.607, 5.885], [2.23, 2.672, 0.472], [3.395, 10.506, 9.448], [9.38, 6.864, 7.686], [5.837, 6.124, 10.276], [3.981, 9.642, 6.868], [3.288, 9.412, 3.381], [9.232, 0.621, 7.335], [5.764, 9.988, 0.13], [4.424, 6.497, 4.977], [9.156, 1.516, 10.444], [5.547, 10.463, 2.71], [9.985, 0.321, 4.597], [0.848, 9.322, 2.709], [5.073, 7.483, 1.992], [1.264, 10.275, 0.257], [0.074, 1.256, 2.307], [1.788, 10.341, 5.544], [2.394, 4.207, 8.525], [1.341, 9.199, 7.912], [4.0, 1.239, 1.467], [2.401, 7.718, 5.891], [8.236, 0.383, 2.07], [0.61, 2.842, 6.38], [2.266, 1.42, 3.426], [8.386, 6.134, 10.022], [9.568, 6.918, 3.595], [7.723, 9.545, 6.118], [7.666, 4.012, 10.335], [6.248, 1.946, 0.848], [4.708, 3.162, 9.698], [3.018, 2.008, 7.309], [0.026, 4.169, 8.867], [7.8, 6.027, 1.861], [7.528, 6.978, 5.467], [7.574, 1.622, 4.983], [3.859, 3.99, 5.358], [2.835, 4.125, 2.857], [7.943, 3.163, 2.345], [5.536, 8.789, 4.734], [6.888, 8.234, 8.936], [9.195, 8.172, 1.087], [7.515, 8.405, 3.074], [0.903, 5.282, 5.21], [6.84, 4.733, 4.289], [9.594, 9.744, 9.602], [4.6, 5.518, 7.622], [8.13, 2.924, 8.028], [10.273, 3.26, 3.957], [2.765, 8.121, 1.041], [0.932, 1.522, 8.914], [0.957, 7.015, 9.774], [9.22, 4.667, 6.112], [4.145, 7.781, 9.389], [5.89, 4.548, 1.62], [5.783, 3.032, 6.353], [0.423, 4.52, 1.22], [5.417, 2.848, 3.449]], "Si": [[5.515, 0.574, 1.202], [1.438, 8.92, 6.352], [6.614, 3.919, 2.95], [7.148, 5.442, 0.476], [6.734, 8.361, 5.759], [10.519, 3.916, 5.425], [2.258, 8.443, 2.563], [4.841, 2.745, 4.991], [8.544, 7.374, 2.406]], "Zr": [[8.814, 1.615, 3.492], [1.162, 3.054, 2.298], [2.114, 8.705, 9.711], [5.95, 5.47, 5.944], [9.596, 6.644, 5.562], [9.85, 10.183, 1.125]]}}, "run_times": ["melt and quench on the learned potential PET-MAD-S 1.6 (with VASP's single points, to correct its pressure), 6 runs (96 to 99 atoms): 6,028 to 8,224 s each on 4 vCPUs (AMD EPYC).", "r²SCAN+rVV10 relaxation in VASP, 6 runs (96 to 99 atoms): 416 to 603 s each on 16 vCPUs (AMD EPYC, Intel Xeon).", "r²SCAN response to a field in VASP, 4 runs (96 to 99 atoms): 1,099 to 1,766 s each on 16 vCPUs (AMD EPYC, Intel Xeon).", "r²SCAN+rVV10 force constants in VASP, 4 runs (96 to 99 atoms): 587 to 779 s each on 16 vCPUs (AMD EPYC).", "r²SCAN+rVV10 elastic constants in VASP, 4 runs (96 to 99 atoms): 638 to 2,287 s each on 16 vCPUs (AMD EPYC, Intel Xeon).", "HSE06 levels in VASP, 4 runs (96 to 99 atoms): 180 to 240 s each on 16 vCPUs (AMD EPYC, Intel Xeon).", "r²SCAN optical spectrum in VASP, 4 runs (96 to 99 atoms): 575 to 1,017 s each on 16 vCPUs (AMD EPYC).", "r²SCAN+rVV10 elastic constants in VASP, with no result, 2 runs: 1,057 to 1,132 s each on 16 vCPUs (AMD EPYC)."]}